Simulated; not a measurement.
{"formula": "CaSi(BO3)2", "space_group": "R-3", "property": "point defect", "of": {"defect": "B on Si's site"}, "method": {"name": "r²SCAN supercell at one k-point, searched from several starting structures in PBEsol, corrected for its size, and set against HSE06's band edges", "program": "VASP 6.6.1, with our DFT code for the band edges and the permittivity, and pydefect 0.10.1 for the correction"}, "notes": ["Charges from +3 to −1 were calculated, in a supercell of 110 atoms whose images lie 10.6 Å apart. There, at one mean-value k-point, away from Γ, VASP relaxed 19 defect structures with PBEsol, and then, with r²SCAN, the best at each charge that the defect held. A relaxation stops, often at its first step in the second functional, once it is predicted to gain under 4 meV more in the first or 8 meV in the second, and that gain is counted. One that runs out of steps may have up to 50 meV left. The size correction (after Kumagai and Oba) uses a static permittivity of 7.3 to 9.0 by axis.", "The remaining notes are on the crystal's structure and ground state.", "The gap in r²SCAN is typically 20 to 30% too narrow, by our tests."], "caution": "Some of these results are doubtful; see the notes after them.", "structure": {"cell": {"a": 4.616, "c": 15.314}, "sites": [["Ca", "3a", 0, 0, 0], ["Si", "3b", 0, 0, 0.5], ["B", "6c", 0, 0, 0.2307], ["O", "18f", 0.0102, 0.4048, 0.9016]], "relaxed_in": "r²SCAN", "starting_structure": "a calculated one from the Open Quantum Materials Database"}, "values": {"host_band_gap_eV": 7.85, "stable_charges": [3, 2, 1, -1], "further_charges_may_be_stable": true, "transition_levels": [{"charges": "+3/+2", "above_valence_band_eV": 0.51, "below_conduction_band_eV": 7.34}, {"charges": "+2/+1", "above_valence_band_eV": 1.56, "below_conduction_band_eV": 6.29}, {"charges": "+1/-1", "above_valence_band_eV": 2.15, "below_conduction_band_eV": 5.7}], "formation_energy_with_fermi_level_at_valence_band_top_eV": {"+3": -0.39, "+2": 0.12, "+1": 1.68, "0": 3.92, "-1": 5.98}, "formation_energy_with_fermi_level_in_mid_gap_eV": 2.05, "growth_for_these_energies": {"favours_the_defect": "most", "chemical_potentials_from_elements_at_0_K_eV": {"B": -4.95, "Si": -6.95}, "in_equilibrium_with": ["the phases into which the crystal would decompose, in its place", "O₂ gas at 1000 K and 1 bar", "solid CaB₂O₄ from the Materials Project", "solid CaSi₂B₂O₈ from the Materials Project", "solid Ca₂B₆O₁₁ from the Materials Project"]}, "opposite_growth": {"chemical_potentials_from_elements_at_0_K_eV": {"B": -0.16, "Si": -0.5}, "in_equilibrium_with": ["the phases into which the crystal would decompose, in its place", "solid CaB₂O₄ from the Materials Project", "solid CaSi₂B₂O₈ from the Materials Project", "solid B₆O from the Materials Project", "solid Ca₂SiB₂O₇ from the Materials Project"], "adds_to_formation_energy_eV": 1.66}, "unpaired_electrons": {"+3": 0, "+2": 1, "+1": 0, "-1": 0}, "capture_of_a_carrier": {"charge_before": 0, "captures": "electron", "zero_phonon_line_eV": 5.8, "relaxation_energy_eV": 0.98, "mean_phonon_energy_meV": 100, "huang_rhys_factor": 9.8, "classical_barrier_to_nonradiative_capture_eV": 5.93, "emission_peak_if_radiative_eV": 4.82, "emission_width_at_300_K_eV": 0.75}}, "ground_state": {"method": "r²SCAN", "program": "our DFT code", "energy_above_hull_meV_per_atom": 68, "magnetic_order": "none"}, "notes_on_the_results": {"notes": ["Aligned by the mean electrostatic potential, HSE06's valence-band top lies 0.89 eV below r²SCAN's, and its conduction-band bottom 0.22 eV above r²SCAN's, whose gap is 6.74 eV with the supercell's settings. Unless it is said below, a deep level stays put while those edges move, so its depth changes by that edge's shift.", "The level (+1/−1) takes more than one electron at once, but there the charge 0 lies 0.09 eV higher, so near that a negative U isn't shown.", "At a charge of −1, it has 4 O at 1.48 to 1.53 Å, where Si had 6 O at 1.79 Å (of which 2 O are now 2.92 to 2.96 Å away), and lies 0.7 Å off the site, and 2 O atoms have moved 0.7 Å away from the defect's site. At a charge of +1, it has 4 O at 1.46 to 1.52 Å, where Si had 6 O at 1.79 Å (of which 2 O are now 2.35 to 3.04 Å away), and lies 0.7 Å off the site, and one O atom has moved 1.1 Å towards the defect's site, and two O have formed a bond of 1.46 Å. At a charge of +2, with one unpaired electron and 79% of the atoms' spin on two O, it has 4 O at 1.45 to 1.57 Å, where Si had 6 O at 1.79 Å (of which 2 O are now 2.40 to 2.78 Å away), and lies 0.7 Å off the site, and one O atom has moved 1.3 Å towards the defect's site, and two O have formed a bond of 1.45 Å. At a charge of +3, it has 4 O at 1.40 to 1.95 Å, where Si had 6 O at 1.79 Å (of which 2 O are now 2.72 Å away), and lies 1.0 Å off the site, and one O atom has moved 1.5 Å off its site, and two O have formed a bond of 1.45 Å.", "These energies put the crystal 68 meV per atom above its competing phases of other formulas, so it is taken as level with them, which narrows the chemical potentials' range or fixes them.", "At a charge of 0 the defect can capture an electron from the conduction-band bottom, which frees 5.80 eV. The atoms then move, by 2.3 amu^½ Å in mass-weighted distance, and give 0.98 eV to phonons, so the emission peaks at 4.82 eV. Of that relaxation, 0.40 eV is the correction for the cell's size, mostly for the ions' polarisation beyond it. The motion and its forces are only those within the cell. By the forces that set off that motion, the phonons' mean energy is 100 meV, and so the Huang–Rhys factor is 9.8. That makes the band 0.74 eV wide at half its height in the cold, and 0.75 eV at 300 K. The two states' parabolas cross 5.9 eV up, which is the classical barrier to capture without light. Any error in HSE06's gap passes into these energies. This capture is at the level (0/−1), 2.05 eV above the valence-band top and 5.80 eV below the conduction-band bottom. That isn't among the levels above, since the state at a charge of 0 misses being stable by 0.09 eV where it comes nearest. In that state, with one unpaired electron and 67% of the atoms' spin on two O, it has 4 O at 1.48 to 1.54 Å, where Si had 6 O at 1.79 Å (of which 2 O are now 2.85 to 2.89 Å away), and lies 0.7 Å off the site. Stiff modes rule the phonons' mean energy, so the Huang–Rhys factor is a lower bound. The electron is taken from its band's edge, though by this method it first traps itself in this crystal, by 1.11 eV, which would lower the zero-phonon line by as much. In our tests in GaN, this method's emission peaks were 0.15 to 0.9 eV too low.", "O₂ is taken as no richer than at 1000 K and 1 bar, and all else is at 0 K. With the Fermi level less than 0.13 eV above the valence-band top, or less than 1.87 eV below the conduction-band bottom, its energy is below zero, so it would form until it had pushed the Fermi level back. No growth is in equilibrium with so unstable a crystal. Its own atoms' chemical potentials are on average 0.07 eV higher than those that are used, and one element's may be many times that, which would shift the formation energies, but not the levels.", "The level (+3/+2) lies inside r²SCAN's own valence band, and would leave the gap if it moved with that edge to HSE06's. By this method, the last hole at a charge of +3 is bound hardly more deeply, if at all, than one that traps itself in the perfect crystal, which gains 0.94 eV with its self-interaction avoided. So it may belong or pass to the host, and that charge may not be stable. This B has no valence electron left to give once the defect's charge is −1, so at +1 and +3 the further holes are on the host's atoms. Only the nearest neighbours are listed, so longer bonds may be left out. HSE06 often makes so wide a gap too narrow, by a few tenths of an eV or, in the widest, by over 2 eV, so levels may lie further from one edge or both than is given, and one just inside the true gap may be missed. The edges' error also passes into the formation energies of charged states, and of those with a shallow or localised carrier."], "on_the_method": {"known_error": "This sort of defect wasn't checked systematically, but donors' levels deeper than 0.1 eV were 0.4 eV from measured ones on average, and anion vacancies' 0.6 eV; formation energies were 0.5 eV off for Schottky and Frenkel pairs, nearly all in halides, and a like calculation of neutral oxygen vacancies was 0.8 eV off."}}, "run_times": {"this_property": ["Our DFT code, r²SCAN single point (10 atoms, 100 k-points): 5 s on 4 vCPUs (AMD EPYC).", "Our DFT code, HSE06 single point with band energies (10 atoms, 4×4×4 k-mesh, bands at 2 k-points): 29 s on 16 vCPUs (AMD EPYC).", "Our DFT code, r²SCAN single point with band energies (10 atoms, 200 k-points, bands at 4 k-points): 9 s on 4 vCPUs (AMD EPYC).", "Our DFT code, r²SCAN DFPT Γ-point phonons, permittivity and Born charges with their ground state (10 atoms, 100 k-points, further k-points of its own for the field's response): 13 s on 16 vCPUs (AMD EPYC).", "pydefect, finite-size charge corrections, 22 runs: 2 to 3 s each on 4 vCPUs (AMD EPYC), summing to 52 s.", "Its runs, timed or not, include those on the perfect crystal, and any on an element, but not those behind its hull of competing phases."]}}